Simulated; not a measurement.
{"formula": "CsTl2LaI6", "space_group": "R3", "property": "orbital make-up of the electronic states", "method": {"name": "r²SCAN+rVV10, with Löwdin's projections of the states", "program": "our DFT code", "known_error": "In our tests on 61 crystals, our DFT code and VASP agreed within 0.05 eV on a centre and 1 point on a share nine times in ten, but another choice of orbitals often changes a share by 10 to 60% of itself, and typically moves a centre by 0.1 eV, or by 0.3 for an early metal's d and 0.7 for a metal's p."}, "notes": ["Our DFT code projects the states on free atoms' orbitals, made orthogonal by Löwdin's method, and our own script averages over energy, so counts and shares are approximate.", "A shell's centre is the mean energy of the middle 80% of its filled states, over all its element's atoms, and its marks are the means around their 10% and 90% points. Its count includes its share of the bonds, so a formally empty shell has one too.", "Energies are from the valence-band top, and states are counted down to −12 eV, or −17 for Cs 5p, Tl 6s, Tl 6p, La 5d and I 5p. A shell may have gaps between its marks, so its centre is a mean and needn't be a level. Weight in a distant band can pull a mark far out, and the centre too.", "The shares of the highest filled and the lowest empty state are means over any states that are degenerate with them. Those within 0.3 eV can differ, since a flatter band nearby can outweigh that state.", "The rest of the states lies in shells that aren't named, such as most elements' outer s, or in no orbital, as between the atoms. Most metals' empty p shells aren't projected on, so their neighbours' counts and shares take in part of that weight.", "The empty d shell of Cs isn't projected on, so the other atoms' shares take in part of that weight.", "The d shell of La is wide enough to take in part of the neighbours' states, so its weight in the filled states can be too high.", "The f shell of La is empty in the free atom, so its count is mixed in from other states, and its weight in the filled states depends much on the projection.", "r²SCAN puts the empty f levels of La too low, so their share of the lowest empty states can be too high.", "These states are calculated without spin–orbit coupling, which would split Cs 5p, I 5p and Tl 6p.", "The remaining notes are on the crystal's structure and ground state.", "Without spin–orbit coupling, the gap in r²SCAN+rVV10 of a halide of Tl or Pb is typically about 10% too narrow.", "With spin–orbit coupling a gap in r²SCAN+rVV10 is usually too narrow, so it needn't be nearer the real one than the gap without."], "values": {"filled_shells": {"Cs 5p": {"electrons_per_atom": 6.0, "centre_eV": -7.73, "lower_mark_eV": -7.8, "upper_mark_eV": -7.7}, "Tl 6s": {"electrons_per_atom": 2.0, "centre_eV": -3.92, "lower_mark_eV": -4.9, "upper_mark_eV": -0.4}, "Tl 6p": {"electrons_per_atom": 1.0, "centre_eV": null, "lower_mark_eV": null, "upper_mark_eV": -1.1}, "La 5d": {"electrons_per_atom": 1.7, "centre_eV": null, "lower_mark_eV": null, "upper_mark_eV": -1.1}, "La 4f": {"electrons_per_atom": 0.2, "centre_eV": -1.09, "lower_mark_eV": -3.0, "upper_mark_eV": -0.4}, "I 5p": {"electrons_per_atom": 5.4, "centre_eV": -1.47, "lower_mark_eV": -2.5, "upper_mark_eV": -0.7}}, "shares_within_0.3_eV_of_the_valence_band_top_percent": {"I 5p": 71, "Tl 6s": 23, "La 5d": 3, "Tl 6p": 1, "La 4f": 1, "the rest": 1}, "shares_within_0.3_eV_of_the_conduction_band_bottom_percent": {"La 4f": 95, "I 5p": 1, "Tl 6p": 1, "La 5d": 1, "the rest": 1}, "shares_of_the_highest_filled_state_percent": {"I 5p": 67, "Tl 6s": 27, "La 5d": 3, "La 4f": 1, "the rest": 1}, "shares_of_the_lowest_empty_state_percent": {"La 4f": 94, "Tl 6p": 3, "La 5d": 1, "the rest": 1}}, "structure": {"cell": {"a": 8.744, "c": 22.509}, "sites": [["Cs", "3a", 0, 0, 0], ["Tl", "3a", 0, 0, 0.2015], ["Tl", "3a", 0, 0, 0.727], ["La", "3a", 0, 0, 0.5275], ["I", "9b", 0.047, 0.3531, 0.1158], ["I", "9b", 0.087, 0.7275, 0.2845]], "relaxed_in": "r²SCAN+rVV10", "starting_structure": "a calculated one from the Alexandria database"}, "ground_state": {"method": "r²SCAN+rVV10", "program": "our DFT code", "energy_above_hull_meV_per_atom": 76, "magnetic_order": "none"}, "notes_on_the_results": {"notes": ["Part of Tl 6p lies far down, among the s bands, which pull its lower mark down to −11.7 eV, and can pull its centre too, which comes out at −3.37 eV, so neither is given as a value.", "Part of La 5d lies far down, among the s bands, which pull its lower mark down to −10.1 eV, and can pull its centre too, which comes out at −2.55 eV, so neither is given as a value.", "The highest energy at which Cs 5p holds most of the states is −7.67 eV, and the next band begins 2.55 eV above that."]}, "run_times": {"this_property": ["Our DFT code, r²SCAN+rVV10 single point with density of states (10 atoms, 4×4×4 k-mesh, 8×8×8 k-mesh for the density of states): 83 s on 16 vCPUs (Intel Xeon)."]}}